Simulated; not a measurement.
{"series": "β-Hydride elimination from NHMe in M(NHMe)4, in the gas", "what_changes": "the central atom, M", "about": "These values are gathered from the members' own records, and the series may have further members that aren't given here. A pair of members is compared in the methods that have both. The methods disagree on it if two put it in opposite orders, each by more than any stated margin, and it's otherwise too close to tell if one is within that margin. Signs are counted likewise. A percentage is null where the mean size is within the margin. Agreement between methods doesn't show that they're right.", "quantities": [{"quantity": "the reaction's enthalpy at 298 K, in kJ/mol", "methods_and_checks": ["Single points, in Gaussian bases, on PBE0-D3(BJ) structures, with shared vibrational and spin–orbit terms. CCSD(T) is in a triple-zeta basis, with MP2's correction to quadruple zeta. A member may never have been made. The check that follows covers only the members that are marked as within it. On 16 measured enthalpies of reductive elimination (of H2, CH4, SiH4 or a halogen, mostly from groups 13 and 14), ωB97M-V is off by a mean of 11 kJ/mol (3.7%), and passes the marks that were set beforehand."], "members": [{"member": "Ti(NHMe)4", "ωB97M-V": 195.9, "PBE0-D3(BJ)": 213.5, "r²SCAN-D4": 211.3, "ωB97M(2)": 202.3, "CCSD(T)": 201.4}, {"member": "Zr(NHMe)4", "ωB97M-V": 198.6, "PBE0-D3(BJ)": 211.3, "r²SCAN-D4": 207.1, "ωB97M(2)": 201.3, "CCSD(T)": 197.5}, {"member": "Hf(NHMe)4", "ωB97M-V": 200.0, "PBE0-D3(BJ)": 213.0, "r²SCAN-D4": 209.7, "ωB97M(2)": 203.7, "CCSD(T)": 202.1}, {"member": "V(NHMe)4", "ωB97M-V": 196.2, "PBE0-D3(BJ)": 214.3, "r²SCAN-D4": 215.5, "ωB97M(2)": 204.5, "CCSD(T)": 204.7}, {"member": "Si(NHMe)4", "ωB97M-V": 180.3, "PBE0-D3(BJ)": 188.7, "r²SCAN-D4": 184.3, "ωB97M(2)": 178.4, "CCSD(T)": 174.7}, {"member": "Ge(NHMe)4", "ωB97M-V": 128.2, "PBE0-D3(BJ)": 138.3, "r²SCAN-D4": 132.2, "ωB97M(2)": 129.6, "CCSD(T)": 126.4}, {"member": "Sn(NHMe)4", "ωB97M-V": 109.1, "PBE0-D3(BJ)": 119.5, "r²SCAN-D4": 115.1, "ωB97M(2)": 111.8, "CCSD(T)": 108.8}], "agreement": {"margin": 4.0, "all methods": {"on_each_member's_sign": {"agree": 7, "disagree": 0}, "on_each_pair's_order": {"agree": 15, "disagree": 0, "too_close_to_tell": 6}}, "PBE0-D3(BJ) against ωB97M-V": {"on_each_member's_sign": {"agree": 7, "disagree": 0}, "on_each_pair's_order": {"agree": 15, "disagree": 0, "too_close_to_tell": 6}, "mean_difference": 12.9, "mean_absolute_difference_as_percent_of_the_mean_size": 7.5, "mean_absolute_difference_in_changes_between_members_as_percent_of_their_mean_size": 10.9}, "r²SCAN-D4 against ωB97M-V": {"on_each_member's_sign": {"agree": 7, "disagree": 0}, "on_each_pair's_order": {"agree": 15, "disagree": 0, "too_close_to_tell": 6}, "mean_difference": 9.56, "mean_absolute_difference_as_percent_of_the_mean_size": 5.5, "mean_absolute_difference_in_changes_between_members_as_percent_of_their_mean_size": 16.9}, "ωB97M(2) against ωB97M-V": {"on_each_member's_sign": {"agree": 7, "disagree": 0}, "on_each_pair's_order": {"agree": 15, "disagree": 0, "too_close_to_tell": 6}, "mean_difference": 3.33, "mean_absolute_difference_as_percent_of_the_mean_size": 2.2, "mean_absolute_difference_in_changes_between_members_as_percent_of_their_mean_size": 9.7}, "CCSD(T) against ωB97M-V": {"on_each_member's_sign": {"agree": 7, "disagree": 0}, "on_each_pair's_order": {"agree": 15, "disagree": 0, "too_close_to_tell": 6}, "mean_difference": 1.04, "mean_absolute_difference_as_percent_of_the_mean_size": 2.1, "mean_absolute_difference_in_changes_between_members_as_percent_of_their_mean_size": 14.0}}}, {"quantity": "the saddle point's enthalpy over the separate reactants at 298 K, in kJ/mol", "methods_and_checks": ["Single points, in Gaussian bases, on PBE0-D3(BJ) structures, with shared vibrational and spin–orbit terms. CCSD(T) is in a triple-zeta basis, with MP2's correction to quadruple zeta. A member may never have been made. The check that follows covers only the members that are marked as within it. A check on 9 measured activation energies (of β-hydride elimination from alkyls of B, Al and Ga, and of the decay of SiH4, Si2H6 and GeH4) missed its marks, as only 5 gave a saddle in PBE0. With ωB97M-V added for such saddles, 9 of the same cases give one, and ωB97M-V is off by a mean of 10 kJ/mol (6.3%), and most on Si2H6, whose saddle lies under its products. Its changes between like molecules are 83% off, and too few are clear for a verdict."], "members": [{"member": "Ti(NHMe)4", "note": "PBE0-D3(BJ) gave no saddle here that could be followed down to both sides, so for this barrier the structures and vibrations of the saddle and the reactants are ωB97M-V's. In enthalpy the saddle lies below the separate products, so parting those takes more than this barrier.", "ωB97M-V": 182.6, "PBE0-D3(BJ)": 189.0, "r²SCAN-D4": 179.7, "ωB97M(2)": 182.2, "CCSD(T)": 180.4}, {"member": "Zr(NHMe)4", "note": "PBE0-D3(BJ) gave no saddle here that could be followed down to both sides, so for this barrier the structures and vibrations of the saddle and the reactants are ωB97M-V's. In enthalpy the saddle lies below the separate products, so parting those takes more than this barrier.", "ωB97M-V": 165.5, "PBE0-D3(BJ)": 170.2, "r²SCAN-D4": 158.4, "ωB97M(2)": 167.3, "CCSD(T)": 165.1}, {"member": "Hf(NHMe)4", "note": "In enthalpy the saddle lies below the separate products, so parting those takes more than this barrier.", "ωB97M-V": 167.1, "PBE0-D3(BJ)": 176.4, "r²SCAN-D4": 167.2, "ωB97M(2)": 168.6, "CCSD(T)": 169.1}, {"member": "V(NHMe)4", "note": "In enthalpy the saddle lies below the separate products, so parting those takes more than this barrier.", "ωB97M-V": 182.1, "PBE0-D3(BJ)": 199.5, "r²SCAN-D4": 191.5, "ωB97M(2)": 180.4, "CCSD(T)": 177.9}, {"member": "Si(NHMe)4", "ωB97M-V": 330.1, "PBE0-D3(BJ)": 322.3, "r²SCAN-D4": 313.6, "ωB97M(2)": 331.9, "CCSD(T)": 331.6}, {"member": "Ge(NHMe)4", "ωB97M-V": 308.0, "PBE0-D3(BJ)": 299.5, "r²SCAN-D4": 284.6, "ωB97M(2)": 310.9, "CCSD(T)": 311.9}, {"member": "Sn(NHMe)4", "ωB97M-V": 232.4, "PBE0-D3(BJ)": 224.4, "r²SCAN-D4": 207.7, "ωB97M(2)": 234.9, "CCSD(T)": 234.0}], "agreement": {"margin": 4.0, "all methods": {"on_each_member's_sign": {"agree": 7, "disagree": 0}, "on_each_pair's_order": {"agree": 19, "disagree": 0, "too_close_to_tell": 2}}, "PBE0-D3(BJ) against ωB97M-V": {"on_each_member's_sign": {"agree": 7, "disagree": 0}, "on_each_pair's_order": {"agree": 19, "disagree": 0, "too_close_to_tell": 2}, "mean_difference": 1.93, "mean_absolute_difference_as_percent_of_the_mean_size": 4.0, "mean_absolute_difference_in_changes_between_members_as_percent_of_their_mean_size": 15.3}, "r²SCAN-D4 against ωB97M-V": {"on_each_member's_sign": {"agree": 7, "disagree": 0}, "on_each_pair's_order": {"agree": 19, "disagree": 0, "too_close_to_tell": 2}, "mean_difference": -9.3, "mean_absolute_difference_as_percent_of_the_mean_size": 5.4, "mean_absolute_difference_in_changes_between_members_as_percent_of_their_mean_size": 19.7}, "ωB97M(2) against ωB97M-V": {"on_each_member's_sign": {"agree": 7, "disagree": 0}, "on_each_pair's_order": {"agree": 19, "disagree": 0, "too_close_to_tell": 2}, "mean_difference": 1.2, "mean_absolute_difference_as_percent_of_the_mean_size": 0.8, "mean_absolute_difference_in_changes_between_members_as_percent_of_their_mean_size": 2.4}, "CCSD(T) against ωB97M-V": {"on_each_member's_sign": {"agree": 7, "disagree": 0}, "on_each_pair's_order": {"agree": 19, "disagree": 0, "too_close_to_tell": 2}, "mean_difference": 0.314, "mean_absolute_difference_as_percent_of_the_mean_size": 1.0, "mean_absolute_difference_in_changes_between_members_as_percent_of_their_mean_size": 4.2}}}]}